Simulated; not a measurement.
{"material": "amorphous SiO₂/largely crystalline HfO₂ with an oxide layer of 75% W and 25% Lu", "family": "dipole layers between amorphous silica and largely crystalline hafnia", "design": {"dopant": "Lu", "codopant": "W", "share": 75}, "added_cations_1e14_per_cm2": {"Lu": 1.81, "W": 5.44}, "method": "Learned potentials made this structure. NEP89 quenched the two films, and PET-MAD relaxed them, and then, with every mass set to 25 u, melted the middle of the stack at 5000 K, held it at 3200 K for 4.5 ps, cooled it to 1400 K in 9 ps and then to 100 K, and relaxed it. r²SCAN at 500 eV (PAW, Γ point, dipole correction) then relaxed it for up to 12 steps, towards 0.12 eV/Å. Atoms tagged 0 stayed where the potentials put them, and those tagged 2 moved as one body. The undoped stacks' and crystalline oxides' values were calculated beforehand in the DFT code, with the same PAW files. A threshold shift is the vacuum step of a blank, which is the same stack with a layer of HfO₂, less this stack's.", "check_against_measurements": "This method missed its check: for six elements, differences between mean shifts were 0.32 V off, where 0.25 was allowed and predicting no change gives 0.44. That supports a large change's direction, and not its size. The other quantities are unchecked. No measured shift was compared for Lu. No measured shift was compared for W.", "limits": "There is no silicon channel, gate metal or fixed charge, and the layer was put at the interface by hand. The potentials have no explicit long-range electrostatics. PET-MAD's energies favour large dipoles more than r²SCAN's do, so it probably exaggerates differences between layers. The slab's free faces can set its gap. The melt's height is fixed by an assumed volume for each oxide, which the added thickness mostly repeats.", "note": "This is one small glass. Its step scatters from glass to glass by 0.6 to 1.2 V, depending on the layer, so only the mean of many is a prediction. A state's shares are as the DFT code divides it among the atoms, and another division would give other shares.", "zero_of_the_shifts": "The blank only adds HfO₂ to HfO₂, which should shift nothing, yet its vacuum step lies 0.26 ± 0.05 V from that of the stack with no layer, for an unknown cause. So the zero of these shifts is unsure by about that much, and those from the blank were mostly more negative than the measured ones. This layer's mean shift is negative from the blank and positive from the stack with no layer, so the calculation doesn't show which way it moves a threshold.", "threshold_shift_of_all_cells_V": {"mean": -0.038, "standard_error": 0.074, "cells": 126, "mean_from_the_stack_with_no_layer": 0.243}, "r2SCAN": {"vacuum_step_hafnia_less_silica_eV": -0.932, "slab_gap_eV": 2.557, "highest_filled_state_shares": {"O": 0.95, "Si": 0.0, "Hf": 0.05, "Lu": 0.0, "W": 0.0}, "lowest_empty_state_shares": {"O": 0.38, "Si": 0.03, "Hf": 0.0, "Lu": 0.0, "W": 0.59}, "threshold_shift_V": -1.071, "largest_force_left_eV_per_angstrom": 0.11, "dopants": {"Lu": {"effective_coordination_number": 5.66, "oxygen_bond_angstrom": 2.216, "share_of_its_oxygens_on_Si": 0.27, "share_of_its_oxygens_on_Hf": 0.27}, "W": {"effective_coordination_number": 4.84, "oxygen_bond_angstrom": 1.86, "share_of_its_oxygens_on_Si": 0.3, "share_of_its_oxygens_on_Hf": 0.33}}, "Si_O_Si_bridges": 43, "oxygens_on_one_Si": 10, "O_O_bonds": 0}, "structure_from_the_learned_potentials": {"cell_angstrom": [10.5, 10.5, 31.0], "elements": "O O Si O Si Si Si O O O O Si O O O O O O O Si O Si O Si O Si Si O O Si O Si O O O O O Si O O Si O Si Si O O Si O O O O Si Si O O O Si O Si O O O O O O O O Si O Si Si O Hf O O Hf O Hf O O Hf O Hf O O O O O Hf Hf O O Hf O O O O Hf O O Hf O O O O O O O Hf Hf O O O O Hf O Hf O Hf Hf O O Hf Hf Hf O O Hf O O Hf O Hf O O O O Hf O Hf O O O O Lu O O O Lu O O O O W O O O O W O O O O O O W O O W W W O O", "tags": "01110001101101101001010101101101101111000100010111111011000110001001110122111111122221211221121121211211112212212122222112221121222221112211212111111111111111111111111111111", "positions_angstrom": [[1.367, 3.552, 9.23], [1.163, 4.272, 14.388], [7.236, 4.406, 9.637], [0.456, 2.972, 11.423], [2.68, 0.043, 7.435], [1.785, 3.06, 7.734], [7.221, 2.867, 6.119], [3.944, 8.124, 14.902], [8.914, 9.159, 11.168], [1.906, 1.447, 7.667], [4.561, 6.115, 10.886], [2.34, 7.685, 14.922], [5.672, 4.278, 8.822], [9.342, 9.465, 14.67], [1.432, 5.523, 18.377], [3.459, 10.0, 8.781], [0.607, 0.822, 14.938], [0.466, 3.497, 6.809], [2.461, 7.602, 8.761], [9.496, 2.416, 10.921], [6.526, 1.433, 5.718], [0.293, 9.938, 14.073], [8.234, 2.994, 7.471], [7.397, 9.458, 10.729], [9.153, 5.465, 6.741], [5.847, 3.526, 13.767], [7.186, 1.306, 12.462], [6.089, 9.77, 6.952], [6.732, 0.305, 11.291], [5.158, 7.5, 11.443], [8.081, 5.749, 9.06], [10.278, 9.979, 10.842], [1.444, 5.205, 11.714], [5.876, 3.805, 6.332], [8.593, 2.071, 12.22], [0.416, 10.04, 12.417], [6.385, 4.389, 11.04], [1.718, 3.86, 10.806], [10.291, 7.312, 8.055], [7.688, 7.738, 7.53], [4.943, 3.433, 7.643], [7.449, 0.316, 13.657], [8.811, 6.591, 7.862], [9.366, 3.856, 6.589], [3.839, 0.305, 6.288], [3.984, 8.521, 10.936], [5.399, 0.698, 6.684], [3.39, 3.74, 10.845], [9.733, 5.566, 13.247], [7.34, 4.225, 13.693], [1.472, 9.024, 14.723], [0.901, 5.367, 13.261], [8.498, 5.173, 14.246], [5.242, 8.067, 8.742], [8.524, 3.388, 10.007], [6.927, 2.764, 17.563], [3.756, 8.474, 9.313], [8.5, 3.417, 5.2], [6.584, 8.789, 8.119], [6.606, 8.081, 11.025], [1.752, 6.695, 13.795], [1.533, 9.385, 7.139], [3.312, 3.668, 7.432], [7.314, 9.8, 9.168], [2.942, 1.78, 16.459], [0.505, 9.265, 9.532], [5.182, 1.82, 7.874], [7.81, 9.996, 14.941], [5.952, 2.253, 12.756], [4.75, 4.569, 11.364], [1.046, 8.33, 8.318], [9.899, 0.959, 10.276], [8.381, 9.639, 24.266], [4.883, 0.575, 25.793], [4.827, 6.811, 21.805], [1.395, 0.142, 20.403], [5.49, 7.251, 13.022], [4.859, 5.245, 20.456], [8.281, 9.331, 22.053], [6.458, 6.676, 19.82], [10.172, 2.734, 21.7], [10.128, 5.507, 23.984], [1.376, 4.388, 24.27], [3.131, 0.251, 23.982], [3.129, 5.499, 23.975], [10.189, 9.33, 20.232], [10.131, 0.256, 23.974], [6.622, 4.127, 20.235], [1.305, 5.362, 20.471], [6.63, 6.975, 25.366], [1.378, 0.573, 25.794], [1.451, 6.866, 21.836], [4.758, 0.271, 20.258], [1.376, 3.016, 25.744], [5.015, 5.699, 15.231], [10.216, 1.352, 20.182], [4.875, 3.017, 25.748], [8.438, 5.308, 20.35], [3.128, 2.973, 23.788], [4.432, 7.567, 17.984], [6.673, 2.71, 21.674], [8.378, 5.827, 25.8], [3.155, 9.372, 20.106], [1.339, 4.108, 22.151], [10.108, 6.545, 20.167], [1.443, 9.38, 22.098], [10.129, 8.23, 23.787], [6.629, 8.228, 23.783], [6.543, 7.971, 21.678], [10.13, 6.977, 25.372], [4.88, 5.826, 25.789], [6.752, 1.217, 20.052], [10.131, 2.98, 23.786], [8.395, 4.126, 22.105], [3.13, 6.972, 25.363], [3.13, 8.225, 23.779], [10.131, 1.724, 25.368], [6.631, 0.256, 23.976], [6.631, 1.722, 25.372], [3.1, 2.69, 21.696], [8.41, 1.609, 21.95], [8.381, 0.574, 25.794], [1.38, 9.639, 24.265], [3.13, 1.722, 25.372], [10.102, 7.936, 21.64], [4.902, 4.078, 22.152], [8.379, 8.269, 25.74], [3.14, 8.054, 21.622], [4.879, 8.267, 25.737], [8.382, 3.015, 25.742], [4.879, 4.384, 24.269], [6.631, 5.503, 23.978], [8.38, 4.391, 24.272], [8.418, 5.234, 18.184], [0.431, 2.766, 17.116], [8.237, 6.82, 21.754], [1.382, 8.267, 25.738], [4.881, 9.638, 24.266], [4.875, 9.396, 22.091], [8.601, 0.189, 20.488], [1.382, 5.826, 25.796], [8.122, 7.849, 18.073], [6.625, 2.977, 23.791], [10.128, 4.076, 20.191], [0.664, 4.776, 16.347], [6.714, 8.828, 15.068], [9.041, 4.691, 15.716], [5.045, 1.168, 18.253], [4.641, 3.137, 17.056], [4.901, 1.597, 21.776], [5.43, 3.031, 15.208], [6.299, 9.139, 19.983], [4.668, 5.013, 18.341], [8.406, 6.408, 16.847], [2.298, 7.029, 16.426], [6.439, 6.907, 16.759], [3.117, 6.537, 19.832], [4.741, 4.435, 12.975], [3.144, 6.024, 17.845], [1.402, 1.556, 21.956], [3.092, 4.107, 20.297], [3.042, 1.378, 20.07], [10.074, 6.87, 16.548], [8.451, 0.336, 18.477], [6.122, 9.596, 17.574], [6.915, 1.041, 17.829], [7.723, 6.517, 14.83], [7.566, 0.576, 16.129], [5.609, 7.262, 14.841], [6.191, 8.009, 18.341], [1.277, 1.299, 16.639], [1.229, 0.217, 18.035], [2.962, 4.58, 16.715]]}, "structure_after_r2SCAN": {"cell_angstrom": [10.5, 10.5, 31.0], "elements": "O O Si O Si Si Si O O O O Si O O O O O O O Si O Si O Si O Si Si O O Si O Si O O O O O Si O O Si O Si Si O O Si O O O O Si Si O O O Si O Si O O O O O O O O Si O Si Si O Hf O O Hf O Hf O O Hf O Hf O O O O O Hf Hf O O Hf O O O O Hf O O Hf O O O O O O O Hf Hf O O O O Hf O Hf O Hf Hf O O Hf Hf Hf O O Hf O O Hf O Hf O O O O Hf O Hf O O O O Lu O O O Lu O O O O W O O O O W O O O O O O W O O W W W O O", "tags": "01110001101101101001010101101101101111000100010111111011000110001001110122111111122221211221121121211211112212212122222112221121222221112211212111111111111111111111111111111", "positions_angstrom": [[1.367, 3.552, 9.23], [1.151, 4.408, 14.376], [7.237, 4.409, 9.638], [0.458, 2.979, 11.422], [2.68, 0.043, 7.435], [1.785, 3.06, 7.734], [7.221, 2.867, 6.119], [3.869, 8.206, 14.867], [8.902, 9.174, 11.154], [1.906, 1.447, 7.667], [4.594, 6.126, 10.858], [2.262, 7.76, 14.879], [5.672, 4.278, 8.822], [9.304, 9.495, 14.728], [1.328, 5.661, 18.358], [3.459, 10.0, 8.781], [0.514, 0.909, 14.917], [0.466, 3.497, 6.809], [2.461, 7.602, 8.761], [9.496, 2.435, 10.915], [6.526, 1.433, 5.718], [0.226, 10.0, 14.084], [8.234, 2.994, 7.471], [7.384, 9.493, 10.734], [9.153, 5.465, 6.741], [5.819, 3.55, 13.772], [7.183, 1.341, 12.447], [6.089, 9.77, 6.952], [6.73, 0.365, 11.252], [5.15, 7.517, 11.449], [8.081, 5.749, 9.06], [10.266, 9.991, 10.84], [1.395, 5.242, 11.68], [5.876, 3.805, 6.332], [8.568, 2.139, 12.202], [0.369, 10.076, 12.429], [6.381, 4.364, 11.036], [1.706, 3.883, 10.807], [10.291, 7.312, 8.055], [7.688, 7.738, 7.53], [4.943, 3.433, 7.643], [7.526, 0.306, 13.58], [8.811, 6.591, 7.862], [9.366, 3.856, 6.589], [3.839, 0.305, 6.288], [3.967, 8.522, 10.934], [5.399, 0.698, 6.684], [3.374, 3.768, 10.855], [9.679, 5.625, 13.219], [7.306, 4.251, 13.691], [1.422, 9.118, 14.741], [0.853, 5.46, 13.224], [8.455, 5.215, 14.232], [5.242, 8.067, 8.742], [8.537, 3.406, 9.984], [6.842, 2.845, 17.528], [3.756, 8.474, 9.313], [8.5, 3.417, 5.2], [6.584, 8.789, 8.119], [6.588, 8.124, 11.049], [1.677, 6.831, 13.696], [1.533, 9.385, 7.139], [3.312, 3.668, 7.432], [7.314, 9.8, 9.168], [2.866, 1.843, 16.426], [0.505, 9.265, 9.532], [5.182, 1.82, 7.874], [7.765, 10.047, 14.932], [5.931, 2.246, 12.802], [4.748, 4.585, 11.355], [1.046, 8.33, 8.318], [9.886, 0.973, 10.277], [8.239, 9.743, 24.244], [4.741, 0.678, 25.771], [4.702, 6.93, 21.796], [1.256, 0.26, 20.377], [5.435, 7.269, 13.026], [4.734, 5.365, 20.455], [8.137, 9.444, 22.03], [6.314, 6.808, 19.782], [10.034, 2.846, 21.675], [9.986, 5.611, 23.962], [1.234, 4.492, 24.248], [2.989, 0.355, 23.959], [2.987, 5.602, 23.953], [10.048, 9.444, 20.215], [9.989, 0.36, 23.951], [6.492, 4.249, 20.226], [1.172, 5.477, 20.444], [6.488, 7.078, 25.344], [1.236, 0.677, 25.772], [1.33, 6.98, 21.8], [4.617, 0.396, 20.239], [1.234, 3.119, 25.722], [4.904, 5.77, 15.224], [10.074, 1.466, 20.16], [4.733, 3.12, 25.726], [8.315, 5.414, 20.328], [2.986, 3.076, 23.766], [4.321, 7.67, 17.922], [6.539, 2.816, 21.653], [8.236, 5.93, 25.778], [3.024, 9.492, 20.089], [1.203, 4.218, 22.122], [9.978, 6.662, 20.148], [1.302, 9.488, 22.072], [9.987, 8.334, 23.765], [6.487, 8.332, 23.761], [6.414, 8.097, 21.658], [9.988, 7.081, 25.35], [4.738, 5.929, 25.767], [6.619, 1.335, 20.028], [9.989, 3.084, 23.764], [8.267, 4.235, 22.078], [2.989, 7.075, 25.341], [2.988, 8.328, 23.757], [9.989, 1.827, 25.346], [6.489, 0.359, 23.954], [6.489, 1.825, 25.349], [2.96, 2.806, 21.672], [8.273, 1.717, 21.935], [8.239, 0.677, 25.772], [1.238, 9.742, 24.243], [2.988, 1.825, 25.35], [9.971, 8.05, 21.615], [4.765, 4.187, 22.131], [8.237, 8.372, 25.717], [3.01, 8.173, 21.603], [4.737, 8.37, 25.715], [8.24, 3.119, 25.719], [4.737, 4.487, 24.247], [6.489, 5.607, 23.956], [8.238, 4.494, 24.249], [8.277, 5.337, 18.151], [0.374, 2.869, 17.085], [8.094, 6.93, 21.717], [1.24, 8.371, 25.716], [4.739, 9.741, 24.243], [4.748, 9.515, 22.062], [8.463, 0.306, 20.47], [1.24, 5.93, 25.773], [7.992, 7.953, 18.032], [6.483, 3.08, 23.768], [10.0, 4.193, 20.164], [0.609, 4.889, 16.338], [6.658, 8.884, 15.028], [9.004, 4.755, 15.7], [4.935, 1.273, 18.235], [4.531, 3.22, 17.046], [4.764, 1.713, 21.75], [5.36, 3.098, 15.21], [6.18, 9.262, 19.944], [4.575, 5.12, 18.343], [8.308, 6.496, 16.804], [2.198, 7.055, 16.353], [6.338, 6.996, 16.721], [3.021, 6.664, 19.799], [4.73, 4.459, 12.962], [3.061, 6.124, 17.838], [1.266, 1.665, 21.931], [2.966, 4.234, 20.278], [2.908, 1.501, 20.046], [9.969, 6.983, 16.553], [8.336, 0.446, 18.448], [6.003, 9.696, 17.51], [6.801, 1.122, 17.786], [7.661, 6.549, 14.822], [7.458, 0.663, 16.073], [5.51, 7.332, 14.85], [6.09, 8.123, 18.313], [1.192, 1.387, 16.612], [1.118, 0.317, 18.012], [2.856, 4.641, 16.744]]}, "run_times": ["melt and quench of 2 cells with the learned potential PET-MAD, 64 runs (173 atoms): 2,756 to 6,761 s each on 4 vCPUs (AMD EPYC, Intel Xeon).", "r²SCAN relaxation, 127 runs (173 atoms): 136 to 1,190 s each on 16 vCPUs (AMD EPYC, Intel Xeon).", "HSE06 single point, 4 runs (173 atoms): 491 to 932 s each on 16 vCPUs (AMD EPYC, Intel Xeon)."]}